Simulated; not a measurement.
{"formula": "CsGeB3O7", "space_group": "Pna2_1", "property": "the gap in a hybrid that is tuned to an exact condition in this crystal", "method": {"name": "an optimally tuned hybrid, starting from the crystal as relaxed in r²SCAN", "program": "Our DFT code; Quantum ESPRESSO 7.5 and the patched development version 8.0dev_s227 for the tuning; Wannier90 4.0.3", "run_in": "an optimally tuned hybrid with spin–orbit coupling", "in_general": "It is a PBE-based variant of Wing et al.'s hybrid (arXiv:2012.03278). Exact exchange has a share 1/ε∞ at long range. At short range it is tuned until removing an electron from a valence Wannier function costs its level's depth. Elements beyond Ni bring spin–orbit coupling. On 16 simple solids' measured cells, ours missed measured gaps by 0.13 eV on average, 0.4 at worst, allowing for omitted zero-point motion. Quantum ESPRESSO gives the energies, Wannier90 the function, pydefect the images' term and our DFT code the bands. Our own scripts find the share and the function's level and spread, and take spin–orbit coupling and off-mesh edges from a simpler hybrid.", "caveats": ["With r²SCAN's permittivity in place of a hybrid's, this version's gaps lay 0.1 eV under the published method's on average in 16 solids, and 0.3 eV under at most."]}, "notes": ["The crystal as relaxed in r²SCAN was calculated, with no atom moved, in a hybrid based on PBE whose share of exact exchange changes smoothly with the distance between electrons, from one value to another, and is half-way at 1.3 Å. That distance, set by a range parameter of 0.2 per bohr, is held fixed. Quantum ESPRESSO and Wannier90 tuned the share, and our DFT code gave the bands.", "This is the gap of a rigid lattice. Zero-point motion narrows MgO's by 0.5 eV and LiF's by 1.2 (Miglio et al., arXiv:2011.12765; Engel et al., arXiv:2205.04265)."], "values": {"band_gap_by_the_optimally_tuned_hybrid_in_eV": 8.69, "excess_of_the_least_direct_gap_over_the_band_gap_by_the_optimally_tuned_hybrid_in_eV": 0, "tuned_share_of_exact_exchange_at_short_range_in_%": 33.6, "spread_of_the_Wannier_function_that_it's_tuned_on_in_Å²": 0.87}, "structure": {"cell": {"a": 9.58, "b": 9.855, "c": 7.018}, "sites": [["Cs", "4a", 0.0035, 0.1723, 0], ["Ge", "4a", 0.2275, 0.3891, 0.4876], ["B", "4a", 0.0411, 0.718, 0.9531], ["B", "4a", 0.1517, 0.5644, 0.1919], ["B", "4a", 0.1733, 0.509, 0.8612], ["O", "4a", 0.0744, 0.6741, 0.1477], ["O", "4a", 0.0932, 0.6159, 0.8129], ["O", "4a", 0.1043, 0.8507, 0.9147], ["O", "4a", 0.1095, 0.2625, 0.4307], ["O", "4a", 0.1856, 0.5459, 0.3802], ["O", "4a", 0.1997, 0.4767, 0.0523], ["O", "4a", 0.2356, 0.4222, 0.7346]], "relaxed_in": "r²SCAN", "starting_structure": "a measured one from the Crystallography Open Database"}, "notes_on_the_results": {"notes": ["At long range the share is 39.8%, the inverse of the electronic permittivity, which by perturbation theory in r²SCAN is 2.52, the mean of the principal values 2.45, 2.50 and 2.59.", "The share at short range was tuned on a Wannier function of the topmost isolated valence bands (23 per formula unit). Of the functions nearest to O, which make up 99% of the levels near the valence top, it had the highest mean level in a first trial. Its centre is at O, and its spread is 0.87 Å².", "In exact theory, taking an electron out of the highest filled level costs just that level's depth. A solid's bands are too spread out to show whether a hybrid obeys this, so it is asked of the function. In a cell of 96 atoms, with 0.75 eV added for the hole's periodic images, taking the electron out cost 0.07 eV more than the depth at a share of 32%, and 0.11 eV less than the depth at a share of 36%. A straight line through those gives the tuned share, 33.6%. An error of a tenth in the images' term would move that by 1.6 points.", "Band gap in the tuned hybrid, with spin–orbit coupling: 8.69 eV, direct, at Γ. Without the coupling the band gap is the same. The change that the coupling makes was found on a coarser k-mesh."]}, "run_times": {"this_calculation": ["Our DFT code, r²SCAN DFPT permittivity and Born charges with their ground state (48 atoms, 16 k-points, further k-points of its own for the field's response): 85 s on 16 vCPUs (Intel Xeon).", "pydefect, image-charge correction: 2 s on 4 vCPUs (AMD EPYC).", "Our DFT code, PBE-based global hybrid single point with band energies (48 atoms, 12 k-points, bands at 6 k-points): 2.8 min on 32 vCPUs (AMD EPYC).", "Our DFT code, PBE-based global hybrid single point with band energies (48 atoms, 8 k-points, bands at 4 k-points): 3.6 min on 16 vCPUs (AMD EPYC).", "Our DFT code, range-separated hybrid single point (48 atoms, 12 k-points): 1.9 min on 32 vCPUs (AMD EPYC).", "Our DFT code, range-separated hybrid single point (48 atoms, 8 k-points): 2.4 min on 16 vCPUs (AMD EPYC).", "Our DFT code, r²SCAN+SOC single point with band energies (48 atoms, 12 k-points, with a search for the band edges over many further k-points): 88 s on 16 vCPUs (Intel Xeon).", "Our DFT code, PBE-based global hybrid+SOC single point (48 atoms, 8 k-points): 13 min on 32 vCPUs (AMD EPYC)."]}}